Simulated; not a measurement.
{"formula": "Ni3Cu2Zn2", "space_group": "C2/m", "property": "Bader charges", "method": {"name": "r²SCAN, with Bader's analysis of the density", "program": "our DFT code", "known_error": "In our tests on over 100 crystals, our DFT code's and VASP's mean charges of an element differed by 0.01 e in the median, and by about 0.3 e at most, in perchlorates, where our DFT code's match a calculation with all the electrons."}, "notes": ["A Bader charge is not an oxidation state: in a salt it's usually smaller, and in an alloy it also counts how the atoms share the space.", "Our own script averages the atoms' charges, and gives any maximum of the density on a bond between two like atoms of a non-metal or metalloid to those atoms.", "Electrons between the atoms, as in an electride, count as an atom's unless the density has a maximum there."], "caution": "The crystal's structure or ground state is in some doubt; see the notes after the results.", "structure": {"cell": {"a": 7.905, "b": 3.598, "c": 5.68, "beta": 98.24}, "sites": [["Ni", "2a", 0, 0, 0], ["Ni", "4i", 0.2831, 0, 0.8601], ["Cu", "4i", 0.1441, 0, 0.4259], ["Zn", "4i", 0.4277, 0, 0.2736]], "relaxed_in": "r²SCAN", "starting_structure": "a calculated one from the Alexandria database"}, "values": {"mean_charges_e": {"Ni": -0.13, "Cu": -0.06, "Zn": 0.25}, "mean_basin_volumes_Å3": {"Ni": 11.5, "Cu": 11.6, "Zn": 11.1}}, "ground_state": {"method": "r²SCAN", "program": "our DFT code", "energy_above_hull_meV_per_atom": 53, "magnetic_order": "ferromagnetic", "kind_of_order_is_decided_in_this_method": false}, "notes_on_the_results": {"notes": ["The remaining notes are on the crystal's structure and ground state.", "The magnetic order is undecided, since the lowest states are too close to rank with confidence. DFT often gives a metal weak moments that the real one lacks, so this one's may not be real."]}, "run_times": {"this_property": ["Our DFT code, r²SCAN single point with Bader charges (7 atoms, 1,440 k-points, spin-polarised): 82 s on 16 vCPUs (AMD EPYC)."]}}